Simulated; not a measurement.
{"formula": "Tl2TeO3", "space_group": "P2_1/c", "property": "point defect", "of": {"defect": "F on O's site", "site": ["O", "4e", 0.1142, 0.7006, 0.3424]}, "method": {"name": "r²SCAN+rVV10 supercell at one k-point, searched from several starting structures in PBEsol, corrected for its size, and set against HSE06's band edges", "program": "VASP 6.6.1, with our DFT code for the band edges and the permittivity, and pydefect 0.10.1 for the correction"}, "notes": ["Only the nearest neighbours are listed, so longer bonds may be left out. In such a compound of Tl, HSE06's gap may be too wide as well as too narrow, and the levels' depths err with it. The edges' error also passes into the formation energies of charged states, and of those with a shallow or localised carrier.", "The remaining notes are on the crystal's structure and ground state.", "The gap in r²SCAN+rVV10 is typically 20 to 30% too narrow, by our tests."], "caution": "Some of these results are doubtful; see the notes after them.", "structure": {"cell": {"a": 8.877, "b": 4.824, "c": 11.693, "beta": 109.48}, "sites": [["Tl", "4e", 0.0044, 0.2348, 0.3854], ["Tl", "4e", 0.3079, 0.2305, 0.1884], ["Te", "4e", 0.3339, 0.7494, 0.4291], ["O", "4e", 0.1142, 0.7006, 0.3424], ["O", "4e", 0.3312, 0.1384, 0.4265], ["O", "4e", 0.4078, 0.6956, 0.2976]], "relaxed_in": "r²SCAN+rVV10", "starting_structure": "a calculated one from the Materials Cloud three-dimensional crystals database, as copied in the data set Massive Atomic Diversity"}, "values": {"host_band_gap_eV": 3.1, "stable_charges": [1, -1], "transition_levels": [{"charges": "+1/-1", "above_valence_band_eV": 2.23, "below_conduction_band_eV": 0.87}], "formation_energy_with_fermi_level_at_valence_band_top_eV": {"+1": -1.27, "-1": 3.18}, "formation_energy_with_fermi_level_in_mid_gap_eV": 0.27, "growth_for_these_energies": {"favours_the_defect": "most", "chemical_potentials_from_elements_at_0_K_eV": {"F": -3.33, "O": -1.69}, "in_equilibrium_with": ["solid Tl₂Te₂O₅ from the Materials Project", "solid TlF from the Materials Project", "solid Tl₅Te₃ from the Materials Project"]}}, "ground_state": {"method": "r²SCAN+rVV10", "program": "our DFT code", "energy_above_hull_meV_per_atom": 0, "magnetic_order": "none"}, "notes_on_the_results": {"notes": ["Charges from +1 to −1 were calculated, in a supercell of 48 atoms whose images lie 9.6 Å apart. There, at one mean-value k-point, away from Γ, VASP relaxed twelve defect structures with PBEsol, and then, with r²SCAN+rVV10, the best at each charge that the defect held. A relaxation stops, often at its first step in the second functional, once it is predicted to gain under 4 meV more in the first or 8 meV in the second, and that gain is counted. One that runs out of steps may have up to 50 meV left. The size correction (after Kumagai and Oba) uses a static permittivity of 17 to 20 by axis. Of three sites it is on the one that is lowest at a charge of +1, by 0.32 and 0.60 eV in PBEsol. Its other charges were started only there, and on another site its levels may differ.", "Aligned by the mean electrostatic potential, HSE06's valence-band top lies 0.28 eV below r²SCAN+rVV10's, and its conduction-band bottom 0.22 eV above r²SCAN+rVV10's, whose gap is 2.60 eV with the supercell's settings. These values leave out spin–orbit coupling, which narrows the ground state's gap by 0.10 eV. Unless it is said below, a deep level stays put while those edges move, so its depth changes by that edge's shift.", "The level (+1/−1) takes more than one electron at once (negative U), and there the charge 0 lies 0.59 eV higher with its electron self-trapped (and its self-interaction taken out).", "At a charge of +1, it has 1 Te at 2.18 Å and 2 Tl at 2.59 to 2.62 Å, where O had 1 Te at 1.89 Å and 2 Tl at 2.52 to 2.57 Å. At a charge of −1, it has 2 Tl at 2.40 to 2.45 Å and 1 Te at 2.46 Å, where O had 1 Te at 1.89 Å and 2 Tl at 2.52 to 2.57 Å, and lies 0.7 Å off the site, and one O atom has moved 0.9 Å away from the defect's site.", "These further numbers aren't settled. The distortion that traps the electron costs 0.96 eV, so that its light would peak at 1.86 eV.", "With the Fermi level at the valence-band top, the formation energy is 1.54 eV at a charge of 0. By these runs that charge is never stable.", "F₂ and O₂ are taken as no richer than at 1000 K and 1 bar, and all else is at 0 K. With the Fermi level less than 1.27 eV above the valence-band top its energy is below zero, so it would form until it had pushed the Fermi level back."], "on_the_method": {"known_error": "Twenty donors' levels were 0.15 eV from measured ones on average, but the seven deeper than 0.1 eV were 0.4 off and the worst 1.4; formation energies were 0.5 eV off for Schottky and Frenkel pairs, nearly all in halides, and a like calculation of neutral oxygen vacancies was 0.8 eV off."}}, "run_times": {"this_property": ["Our DFT code, r²SCAN single point (24 atoms, 18 k-points): 15 s on 4 vCPUs (AMD EPYC).", "Our DFT code, r²SCAN single point (24 atoms, 96 k-points): 14 s on 16 vCPUs (AMD EPYC).", "Our DFT code, r²SCAN single point with band energies, 4 runs (24 atoms, 18 k-points): from 8 s (bands at 15 k-points) to 21 s (bands at 74 k-points) on 16 vCPUs (AMD EPYC), summing to 54 s.", "Our DFT code, HSE06 single point with band energies (24 atoms, 18 k-points, bands at 2 k-points): 3.0 min on 16 vCPUs (AMD EPYC).", "Our DFT code, r²SCAN single point with band energies (24 atoms, 50 k-points, bands at 4 k-points): 27 s on 4 vCPUs (Intel Xeon Platinum 8175M).", "Our DFT code, r²SCAN DFPT Γ-point phonons, permittivity and Born charges with their ground state (24 atoms, 36 k-points, further k-points of its own for the field's response): 2.1 min on 16 vCPUs (Intel Xeon 6975P-C).", "pydefect, finite-size charge corrections, 14 runs: 2 to 4 s each on 4 vCPUs (AMD EPYC), summing to 38 s.", "Its runs, timed or not, include those on the perfect crystal, and any on an element, but not those behind its hull of competing phases."]}}